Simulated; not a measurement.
{"formula": "TiTa4Nb", "space_group": "P-3m1", "property": "relaxed structure and formation energy", "method": {"name": "r²SCAN", "program": "dft", "known_error": "On alloys and other crystals with few anions or none in our tests, it missed measured formation enthalpies by 0.05 eV per atom and volumes by 1.5% on average. Its competing phases and elements may have used any of our builds. Put on one zero, their energies agreed within 0.13 meV per atom in nine of ten, but about one magnetic run in fifty ended in another state."}, "notes": ["A learned potential took the relaxation's first steps, and DFT finished it. No distortion of lower symmetry was looked for, except any that an order of spins or orbitals brings, so the crystal may be unstable against one.", "The values with spin–orbit coupling rest on a further run, with no atom moved and the spins started along c. All the others leave it out.", "The hull is built from a list of measured and predicted phases of these elements, in the same method. Most of those were relaxed by a learned potential and then loosely by DFT, which in a few left the potential's cell as it was.", "In our tests the cohesive energies of 22 transition metals missed by 0.4 eV per atom on average, and a compound carries its elements' errors in proportion.", "The states at the Fermi level are averaged over about 0.1 eV.", "A label such as Ta1 counts that element's sites, in the structure's order.", "The formation energy is relative to ω-Ti (lower in r²SCAN than its usual form), bcc Ta and bcc Nb.", "Our list of phases has no other structure of this formula, so none was compared."], "caution": "Some of these results are doubtful; see the notes after them.", "structure": {"cell": {"a": 4.646, "c": 5.739}, "sites": [["Ti", "1a", 0, 0, 0], ["Ta", "2d", "1/3", "2/3", 0.158], ["Ta", "2d", "1/3", "2/3", 0.6661], ["Nb", "1b", 0, 0, 0.5]], "relaxed_in": "r²SCAN", "before_relaxation": {"source": "a calculated one from the Alexandria database", "space_group": "P-3m1", "cell": {"a": 4.669, "c": 5.738}, "sites": [["Ti", "1a", 0, 0, 0], ["Ta", "2d", "1/3", "2/3", 0.1571], ["Ta", "2d", "1/3", "2/3", 0.6659], ["Nb", "1b", 0, 0, 0.5]]}}, "values": {"formation_energy_eV_per_atom": 0.033, "energy_above_hull_meV_per_atom": 40, "cohesive_energy_eV_per_atom": 7.12, "band_gap_eV": 0.0, "states_at_fermi_level_per_eV_per_atom": 1.35, "unenhanced_sommerfeld_coefficient_mJ_per_K2_per_mol_of_atoms": 3.19, "density_g_per_cm3": 13.38, "volume_Å3_per_atom": 17.88, "magnetic_order": "ferromagnetic", "kind_of_order_is_decided_in_this_method": false, "net_moment_μB_per_formula_unit": 0.73, "formation_energy_with_spin_orbit_eV_per_atom": 0.029, "band_gap_with_spin_orbit_eV": 0.0, "states_at_fermi_level_with_spin_orbit_per_eV_per_atom": 1.38, "dimensions_of_bonding": 3, "is_polar": false, "nearest_neighbours_Å": {"Ta–Ta": 2.82, "Ti–Ta": 2.83, "Ta–Nb": 2.85}, "neighbours": {"Ti": "12 Ta (6 at 2.83 and 6 at 3.30 Å) and 2 Nb at 2.87 Å", "Ta1": "8 Ta at 2.82 to 3.24 Å, 3 Ti at 2.83 Å and 3 Nb at 3.32 Å", "Ta2": "8 Ta (5 at 2.82 to 2.92 and 3 at 3.29 Å), 3 Nb at 2.85 Å and 3 Ti at 3.30 Å", "Nb": "12 Ta (6 at 2.85 and 6 at 3.32 Å) and 2 Ti at 2.87 Å"}, "lowest_mixture_of_other_formulas": [{"formula": "Ta", "space_group": "P-42_1m", "share_of_atoms": 0.556, "formation_energy_eV_per_atom": -0.01, "lies_below_the_elements_reference": true, "structure_is_from": "the Materials Project"}, {"formula": "Ta2Nb3", "space_group": "C2/m", "share_of_atoms": 0.278, "formation_energy_eV_per_atom": -0.005, "structure_is_by_analogy": true}, {"formula": "Ti", "share_of_atoms": 0.167}], "energy_above_that_mixture_meV_per_atom": 40}, "notes_on_the_results": {"notes": ["The relaxed crystal is itself among the listed phases, one from Alexandria.", "The magnetic order is undecided, since the lowest states are too close to rank with confidence. DFT often gives a metal weak moments that the real one lacks, so this one's may not be real."]}, "run_times": {"relaxation_and_ground_state": ["The learned potential PET-MAD, first guess at the structure, which DFT may not use (6 atoms): 13 s on 4 vCPUs (AMD EPYC).", "r²SCAN single point, 7 runs: from 6 s (6 atoms, 288 k-points, light settings) to 39 s (6 atoms, 1,080 k-points, spin-polarised) on 4 vCPUs (AMD EPYC), summing to 2.2 min.", "r²SCAN single point, 2 runs (12 atoms, spin-polarised): 13 s (144 k-points, light settings) and 19 s (540 k-points) on 16 vCPUs (AMD EPYC).", "r²SCAN relaxation, 3 runs (spin-polarised): from 15 s (6 atoms, 448 k-points, 6 steps) to 29 s (12 atoms, 540 k-points, 5 steps) on 16 vCPUs (AMD EPYC), summing to 66 s.", "r²SCAN relaxation (6 atoms, 448 k-points, 5 steps): 14 s on 4 vCPUs (AMD EPYC).", "r²SCAN single point (12 atoms, 144 k-points, spin-polarised, light settings): 33 s on 16 vCPUs (AMD EPYC).", "r²SCAN single point with band energies (6 atoms, 1,080 k-points, bands at 231 k-points, spin-polarised): 10 s on 16 vCPUs (AMD EPYC).", "r²SCAN single point with density of states (6 atoms, 240 k-points, 1,920-point k-mesh for the density of states, spin-polarised): 9 s on 16 vCPUs (AMD EPYC).", "r²SCAN+SOC single point with density of states (6 atoms, 240 k-points, 1,920-point k-mesh for the density of states): 20 s on 16 vCPUs (AMD EPYC).", "Together these used 56 vCPU-minutes."]}}